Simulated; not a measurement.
{"formula": "MgIn5", "space_group": "Cmmm", "property": "optical response and colour of a metal", "method": {"name": "r²SCAN", "program": "dft", "known_error": "In our tests on 21 metals, its reflectance near 633 nm missed the measured one by 4 percentage points in the median, but by 19 to 28 in copper, TiN and AuAl₂, and in an earlier test by 38 in VN."}, "notes": ["The spectrum is that of independent particles, without local fields or spin–orbit coupling. The free electrons' damping isn't calculated, but taken as 0.1 eV. The transitions between bands are smeared by 0.1 eV, and their lifetimes, which would smooth peaks and dips, are left out.", "A reflectance is a flat surface's at normal incidence, and the colour is that of its mirror reflection in daylight. They and ε are means over polarisations. The film is free-standing and has that mean ε, and the sunlight is AM1.5G. The sphere is far smaller than the wavelength, and a value for a range is a mean over photon energy.", "The lowest plasmon is taken as the first energy at which ε₁ rises through zero with an ε₂ under 2, or under 5 if that zero is sharp. The strongest peak of energy loss can lie far higher. Over 8 eV ε₁ often grazes zero, so the plasmon can be many eV wide, and another zero could have counted. Its energy hasn't been tested against measurement."], "structure": {"cell": {"a": 4.531, "b": 14.053, "c": 4.705}, "sites": [["Mg", "2a", 0, 0, 0], ["In", "2c", 0.5, 0, 0.5], ["In", "4i", 0, 0.3362, 0], ["In", "4j", 0, 0.1638, 0.5]], "relaxed_in": "r²SCAN", "starting_structure": "a calculated one from the Alexandria database"}, "values": {"unscreened_plasma_energy_of_free_electrons_eV": 8.32, "least_unscreened_plasma_energy_over_polarisations_eV": 7.82, "polarisation_of_plasmon_and_onset": "none, as they are those of the mean ε", "lowest_plasmon_eV": 11.3, "interband_onset_eV": null, "reflectance_percent": {"450 nm": 91, "550 nm": 91, "633 nm": 91, "650 nm": 91}, "permittivity_at_633_nm": {"ε1": -43, "ε2": 15}, "interband_ε2": {"0.5 eV": 206, "0.75 eV": 131, "1 eV": 78, "1.25 eV": 55, "1.5 eV": 30, "2 eV": 14, "3 eV": 3.8, "5 eV": 0.83}, "plasmonic_quality_−ε1/ε2_at_633_nm": 2.8, "colour_CIELAB": {"L*": 96, "a*": 0, "b*": 0, "C*": 0}, "sunlight_absorbed_by_an_opaque_piece_percent": 9, "daylight_through_a_10_nm_film_percent": 14, "width_of_hyperbolic_range_eV": 0.0, "absorption_of_a_small_sphere_in_water_um2_per_um3": {"400 to 700 nm": 3.2, "700 to 1350 nm": 0.85}, "mean_interband_ε2_from_800_to_2500_nm": 92}, "ground_state": {"method": "r²SCAN", "program": "dft", "energy_above_hull_meV_per_atom": 26, "magnetic_order": "none"}, "notes_on_the_results": {"notes": ["The free electrons' plasma energy is 8.32 eV (8.4 along a, 7.8 along b and 8.7 along c). With the transitions between bands, the lowest plasmon lies at 11.30 eV, where the mean ε₁ rises through zero and ε₂, with the free electrons' part, is 0.07.", "The mean ε₂ of the transitions between bands is already over 1 at 0.3 eV, the lowest energy that is looked at, so no onset is given. But it falls under 1 higher up. Counting only energies below 5 eV, it stays there longest from 4.73 eV, and that stretch lasts up to 18 eV, as far as is looked. A clear window, in which it stays under 1 just above the plasmon, is looked for only where the plasmon lies under 5 eV.", "The absorption of a small sphere of it in water has no strong, clear peak between 0.5 and 5 eV, but rises to 73 μm² per μm³ by 5 eV. The sphere's plasmon needs ε₁ near −3.5 and a small ε₂."]}, "run_times": {"this_property": ["r²SCAN single point with independent-particle optics (6 atoms, 400 k-points, 42 empty bands, k·p interpolation between the k-points): 19 min on 4 vCPUs (AMD EPYC)."]}}